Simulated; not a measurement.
{"formula": "Cr4Rh4Ir5", "space_group": "I4/m", "property": "altermagnetism and spin splitting", "method": {"name": "r²SCAN", "program": "dft", "known_error": "Its classing of a given order agreed with a second analysis for all 137 antiferromagnets in our tests, so it is as sure as the calculated order and structure."}, "notes": ["In the calculated order, spins are opposed in all of the Cr–Cr pairs at 2.75 Å and in none at 3.73 Å. The real crystal's pattern can be another.", "The values leave out spin–orbit coupling.", "The remaining notes are on the crystal's structure and ground state.", "r²SCAN puts the magnetic metals Cr, Fe and Co too low in energy beside many of their compounds, so one that has been made can seem unstable, most of all where that element is among its competing phases.", "r²SCAN can give a metal moments that are too large, or that the real one lacks, and can choose the wrong order."], "structure": {"cell": {"a": 9.681, "c": 3.8}, "sites": [["Cr", "8h", 0.1501, 0.2274, 0], ["Rh", "8h", 0.0809, 0.6158, 0], ["Ir", "2a", 0, 0, 0], ["Ir", "8h", 0.3068, 0.4583, 0]], "relaxed_in": "r²SCAN", "starting_structure": "a calculated one from the Alexandria database"}, "values": {"is_altermagnet": false, "largest_spin_moment_within_a_sphere_μB": 2.61, "best_other_order_less_best_altermagnet_meV_per_magnetic_atom": -203}, "ground_state": {"method": "r²SCAN", "program": "dft", "energy_above_hull_meV_per_atom": 20, "magnetic_order": "antiferromagnetic"}, "notes_on_the_results": {"notes": ["It isn't an altermagnet, since a translation takes one spin's atoms to the other's, which makes the two spins' bands the same at every k-point. Of the orders that were searched, the best altermagnet lies 203 meV per Cr higher. That compares the best order of each sort on the structure and k-points of the search's rougher runs, and so leaves out what each gains by relaxing."]}}